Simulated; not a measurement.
{"formula": "La4Ni3Pt", "space_group": "Pmm2", "property": "plasma frequency and Fermi velocity", "method": {"name": "r²SCAN", "program": "The DFT code and BoltzTraP2 26.3.1", "known_error": "In our tests on 28 metals, its plasma frequencies missed the measured ones by 13% in the median and were mostly too high, most of all in the magnets Fe and FeSn, at 1.7 and 2.6 times the measured."}, "notes": ["BoltzTraP2 interpolated the bands from 480 irreducible k-points. The sums over the Fermi surface are at 300 K, without spin–orbit coupling. The plasma frequency is Drude's, unscreened. All electrons are taken to have one mean free path λ, which isn't calculated. Correlations that make electrons heavier are left out."], "structure": {"cell": {"a": 3.908, "b": 4.429, "c": 10.83}, "sites": [["La", "1a", 0, 0, 0], ["La", "1b", 0, 0.5, 0.2777], ["La", "1c", 0.5, 0, 0.5012], ["La", "1d", 0.5, 0.5, 0.7637], ["Ni", "1a", 0, 0, 0.7057], ["Ni", "1b", 0, 0.5, 0.5628], ["Ni", "1c", 0.5, 0, 0.2232], ["Pt", "1d", 0.5, 0.5, 0.0548]], "relaxed_in": "r²SCAN", "starting_structure": "a calculated one from the Alexandria database"}, "values": {"plasma_frequency_eV": 4.33, "rms_fermi_velocity_1e5_m_per_s": 4.66, "resistivity_times_mean_free_path_1e-16_ohm_m2": 12.8, "lowest_plasma_frequency_eV": 3.25, "highest_plasma_frequency_eV": 5.09, "resistivity_times_mean_free_path_along_best_axis_1e-16_ohm_m2": 9.45, "resistivity_times_mean_free_path_along_worst_axis_1e-16_ohm_m2": 21.2}, "ground_state": {"method": "r²SCAN", "program": "dft", "energy_above_hull_meV_per_atom": 7, "magnetic_order": "none"}, "notes_on_the_results": {"notes": ["The plasma frequency is 5.09 eV along b, 4.46 along a and 3.25 along c, with a root mean square of 4.33. On their own k-mesh, these sums have 0.77 states per eV and atom at the Fermi level.", "The resistivity times λ is 9.45 × 10⁻¹⁶ Ω m² along b, 12.3 along a and 21.2 along c, with a harmonic mean of 12.8."]}, "run_times": {"this_property": ["r²SCAN single point with band energies (8 atoms, 240 k-points, bands at 82 k-points): 41 s on 4 vCPUs (AMD EPYC).", "r²SCAN single point with band energies, 4 runs (8 atoms, 240 k-points): from 16 s (bands at 204 k-points) to 33 s (bands at 320 k-points) on 16 vCPUs (AMD EPYC), summing to 1.8 min.", "BoltzTraP2, band interpolation and Boltzmann transport, 3 runs (8 atoms): from 5 s (6 bands, 82 irreducible k-points) to 6 s (7 bands, 480 irreducible k-points) on 4 vCPUs (AMD EPYC), summing to 16 s.", "Together these used 32 vCPU-minutes."]}}